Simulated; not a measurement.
{"formula": "At4Cl", "space_group": "P1", "property": "electric field gradients and quadrupole couplings", "method": {"name": "r²SCAN+rVV10", "program": "dft", "known_error": "In our tests on 74 crystals, 83 quadrupole couplings of various elements lay typically 10% from the measured ones, and within 25% four times in five, though small ones can be far off."}, "notes": ["The gradients are for atoms at rest. Vzz is the tensor's principal value of largest size. A coupling is the size of eQVzz/h, for the isotope's tabulated quadrupole moment Q (Stone, IAEA, INDC(NDS)-0833, 2021). A site's number counts its element's sites in the structure's order.", "Spin–orbit coupling is left out, which can move the gradients at and beside At. In our tests it moved some heavy elements' by next to nothing, and Bi's in Bi₂Se₃ by over half.", "The remaining notes are on the crystal's structure and ground state.", "Nearly all the compounds of At from which the hull is built are copies of like elements' compounds, so a missing competing phase is likelier than usual.", "Spin–orbit coupling, left out unless a result names it, is strong in At. In our r²SCAN tests it raised four astatides' formation energies by 0.2 eV per At atom, lowered KAtF₄'s by as much, and narrowed the astatides' gaps by up to 0.9 eV.", "The ground state's two gaps alone don't show whether spin–orbit coupling has inverted the bands.", "The gap in r²SCAN+rVV10 is typically 20 to 30% too narrow, by our tests.", "With spin–orbit coupling a gap in r²SCAN+rVV10 is usually too narrow, unless the bands are inverted, so it needn't be nearer the real one than the gap without."], "caution": "Some of these results are doubtful; see the notes after them.", "structure": {"cell": {"a": 6.224, "b": 7.375, "c": 10.774, "alpha": 82.33, "beta": 88.28, "gamma": 88.9}, "sites": [["At", "1a", 0, 0, 0], ["At", "1a", -0.0075, 0.466, 0.8632], ["At", "1a", 0.047, 0.8616, 0.7353], ["At", "1a", 0.1546, 0.2365, 0.5482], ["At", "1a", 0.21, 0.5345, 0.2183], ["At", "1a", 0.4126, 0.7889, 0.3834], ["At", "1a", 0.5937, 0.513, 0.0416], ["At", "1a", 0.7801, 0.4863, 0.4802], ["Cl", "1a", 0.5877, 0.9936, 0.5324], ["Cl", "1a", 0.949, 0.0775, 0.2236]], "relaxed_in": "r²SCAN+rVV10", "starting_structure": "a guess, made by putting other elements into another crystal's structure, with its cell estimated from like compounds, by learned potentials and a fit to DFT's volumes"}, "values": {"sites": {"At1": {"Vzz_1e21_V_per_m2": 331, "asymmetry": 0.28}, "At2": {"Vzz_1e21_V_per_m2": -165, "asymmetry": 0.86}, "At3": {"Vzz_1e21_V_per_m2": 201, "asymmetry": 0.9}, "At4": {"Vzz_1e21_V_per_m2": 173, "asymmetry": 0.83}, "At5": {"Vzz_1e21_V_per_m2": -161, "asymmetry": 0.33}, "At6": {"Vzz_1e21_V_per_m2": 300, "asymmetry": 0.44}, "At7": {"Vzz_1e21_V_per_m2": 304, "asymmetry": 0.04}, "At8": {"Vzz_1e21_V_per_m2": 277, "asymmetry": 0.14}, "Cl1": {"Vzz_1e21_V_per_m2": 21.1, "asymmetry": 0.33, "Vzz_axis": "towards a neighbouring At", "isotope": "35Cl", "quadrupole_coupling_size_MHz": 41.7, "highest_NQR_line_MHz": 21.2}, "Cl2": {"Vzz_1e21_V_per_m2": 27.0, "asymmetry": 0.09, "Vzz_axis": "towards a neighbouring At", "isotope": "35Cl", "quadrupole_coupling_size_MHz": 53.4, "highest_NQR_line_MHz": 26.7}}}, "ground_state": {"method": "r²SCAN+rVV10", "program": "dft", "energy_above_hull_meV_per_atom": 62, "magnetic_order": "none"}, "notes_on_the_results": {"notes": ["By Löwdin's projections, Cl1's p orbital along the axis of Vzz holds 1.57 electrons, and the two across it 1.94 each on average; Cl2's p orbital along the axis of Vzz holds 1.49 electrons, and the two across it 1.97 each on average. These counts move charge from anions to cations, so they compare only between sites with like neighbours, and to about 0.03 electron. In our tests such counts followed large changes of a gradient, but not always those of about 10%.", "We haven't compared a gradient at At1, At2, At3, At4, At5, At6, At7 and At8 with measurement, so the known error doesn't cover it.", "Where the asymmetry is near 1, Vzz's sign and axis say little.", "The remaining notes are on the crystal's structure and ground state.", "The crystal's relaxation moved far from the starting structure."]}, "run_times": {"this_property": ["r²SCAN+rVV10 single point with electric field gradients (10 atoms, 80 k-points): 34 s on 16 vCPUs (Intel Xeon).", "r²SCAN+rVV10 single point (10 atoms, 80 k-points): 47 s on 16 vCPUs (Intel Xeon).", "Together these used 22 vCPU-minutes."]}}